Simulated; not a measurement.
{"material": "A free film of cubic (Fm-3m) ZrO2 with (111) faces, 8 layers of cations thick, at its crystal's own lattice, bare", "series": ["A free film of ZrO2 with faces that come from the fluorite cube's {111}, 8 layers of cations thick, at its crystal's own lattice, bare. What changes is the phase and its face.", "A free film of cubic (Fm-3m) ZrO2 with (111) faces, at its crystal's own lattice, bare. What changes is the thickness.", "A free film of a compound in the phase cubic (Fm-3m) with (111) faces, 8 layers of cations thick, at its crystal's own lattice, bare. What changes is the compound."], "method": "Plane-wave PAW DFT in VASP 6.6.1, with static nuclei and a 600 eV cutoff, on a neutral periodic film of Zr32O64 with 14 Å of vacuum and a dipole correction. It was cut from the crystal's r²SCAN+rVV10 structure (indexed on a cell of 5.080, 5.080 and 5.080 Å at 90.0°, 90.0° and 90.0°), with a face of 7.184 × 7.184 Å at 60.0°. Energies are on a 1×2 k-mesh that is shifted off Γ. Levels are on a 2×2 one with Γ, which can miss a band's edge, and so are HSE06's energies, as differences from r²SCAN+rVV10's. One-shot HSE06 is HSE06's energy and levels on r²SCAN+rVV10's orbitals, without self-consistency. There is no vibrational energy, substrate or electrode. The learned potential PET-MAD, with an electrostatic term of ours, relaxed 222 arrangements of a face on 1 cut between the layers of cations, with the inside held, and then 22 whole films. With its steps, r²SCAN+rVV10 relaxed 3 structures, and this is the lowest that keeps the phase. The others ended -1.55 and -1.56 eV from it. No larger cell was searched, and no other phase unless the film fell into it. It was held to the symmetry that it was cut with. The other functionals' values are single points on that structure and on its crystal's. By our own marks, a film keeps its phase if at most a twentieth of its middle layers' bonds break, as few are new, and as vectors they lie within 0.11 Å of the crystal's on average. A bond that moves by over 1.2 Å counts as broken.", "known_errors": ["r²SCAN+rVV10's bare surface energies, as means over Wulff shapes, against 17 measured on oxides, nearly all by calorimetry on powders: 28% off on average (our mark is 25%), and 7 are too large in size; the changes between them are 79% off (mark 50%), and 37 of 49 go the right way. This missed our marks. The measurements disagree too: monoclinic ZrO2 has 3.45 J/m² by its heat of solution (Radha et al., 2009), and 1.93 by that of adsorbing water (Drazin and Castro, 2015).", "r²SCAN+rVV10's shifts of the outer atoms, against 18 from diffraction on TiO2, Al2O3, MgO and ZnO: 64% off on average (our mark is 40%), and 12 are too large in size; 16 of 18 have the right sign. This missed our marks.", "The crystals' ionisation energies in HSE06, one-shot or self-consistent, against 9 from photoemission on oxides and GaN: 7% off on average (our mark is 10%), and 3 are too large in size; the changes between them are 71% off (mark 50%), and 24 of 27 go the right way. This missed our marks.", "A search with twice the effort, from another seed, found a lower form, by over 0.02 J/m², in 0 of 40 bare films that keep their phase. The largest gain was 0.00 J/m², or 0% of their mean surface energy.", "The records give the forms so found, but a film with no such start may have missed as much.", "In PBEsol, Quantum ESPRESSO's energies for each area differ from VASP's by 1.1% on average, in 82 of our bare films.", "On average over the 319 of our bare ZrO2 films that had both, one-shot HSE06 differs from self-consistent HSE06 by 0.2% in the energy for each area, +0.05 eV (+0.6%) in the ionisation energy and +0.12 eV (+2.4%) in the gap."], "thickness_at_the_crystal's_density_nm": 2.35, "r²SCAN+rVV10_phase": "Of the 160 bonds that its middle has as cut, it has broken 0, and it has made 0 new. As vectors they lie 0.00 Å from the crystal's. The coordination there is 8.0. So it keeps its phase, but only while its symmetry is held. Without its symmetry, the lowest film that was found lies 1.56 eV a cell (49 meV per cation) lower in r²SCAN+rVV10, at the same lattice. Of the 160 bonds that that one's middle has as cut, it has broken 0, and it has made 0 new. As vectors they lie 0.24 Å from the crystal's. The coordination there is 6.8. So it has left its phase, as it was cut. Of the compound's crystals that we calculated, each turned and strained to fit, the nearest to its middle is tetragonal (P4₂/nmc), with the atoms a root-mean-square 0.02 Å off, and the next is cubic P-43m (the rhombohedral R3m phase before any strain), at 0.17 Å.", "energies": {"about": "The film's energy over that of its crystal, for the area of its two faces, so it's their mean.", "surface_energy_J_per_m2": {"r²SCAN+rVV10": 1.271, "r²SCAN": 1.034, "PBEsol": 1.019, "LDA": 1.264, "one-shot HSE06": 0.959, "spread_as_percent_of_the_main_value": 25}, "the_compound's_usual_phase": "monoclinic (P2₁/c)", "the_film's_energy_over_that_phase's_crystal_meV_per_cation": {"r²SCAN+rVV10": 359.8, "r²SCAN": 347.9, "PBEsol": 321.0, "LDA": 315.3, "one-shot HSE06": 341.6}, "its_own_crystal's_part_of_that_meV_per_cation": {"r²SCAN+rVV10": 138.1, "r²SCAN": 167.6, "PBEsol": 143.3, "LDA": 94.9, "one-shot HSE06": 174.4}}, "r²SCAN+rVV10_stress": {"about": "The film's stress beyond its crystal's, as the mean of its two faces. It's positive where a face would shrink, and x is along the cell's first axis.", "surface_stress_N_per_m": {"xx": 5.49, "yy": 5.49, "xy": 0.0}}, "levels_eV": {"the_top's_vacuum_over_the_bottom's": {"r²SCAN+rVV10": 0.0, "r²SCAN": 0.0, "PBEsol": 0.0, "LDA": 0.0}, "about_the_edges": "Against the vacuum beside each face. The film's own edges are its last filled and first empty levels, wherever in the film they lie. The crystal's edges are those of the bulk, placed by the mean potential at the middle layers' cations, so they leave out surface states and confinement.", "the_film's_own_edges": {"r²SCAN+rVV10": {"top": {"ionisation_energy": 7.2, "electron_affinity": 3.23}, "bottom": {"ionisation_energy": 7.2, "electron_affinity": 3.23}, "gap": 3.97}, "one-shot HSE06": {"top": {"ionisation_energy": 7.9, "electron_affinity": 2.74}, "bottom": {"ionisation_energy": 7.9, "electron_affinity": 2.74}, "gap": 5.16}}, "the_crystal's_edges": {"r²SCAN+rVV10": {"top": {"ionisation_energy": 7.18, "electron_affinity": 3.3}, "bottom": {"ionisation_energy": 7.18, "electron_affinity": 3.3}, "gap": 3.88}, "one-shot HSE06": {"top": {"ionisation_energy": 7.87, "electron_affinity": 2.8}, "bottom": {"ionisation_energy": 7.87, "electron_affinity": 2.8}, "gap": 5.08}}}, "r²SCAN+rVV10_structure": {"about": "Coordinations are Hoppe's effective ones, with their weighted bond lengths. An anion's charge is Bader's, with its hydrogens'. A face's anions are those down to 1.2 Å under its outer layer of cations.", "space_group_within_0.05_A": "P-3m1", "its_cut_leaves_two_like_faces": true, "the_crystal": {"coordination": 8.0, "bond_A": 2.2, "bader_charge_e": 2.72, "anions": ["8 O on 4 cations at 2.20 Å, -1.36 e"]}, "layers_of_cations_from_the_top": {"coordination": [7.0, 8.0, 8.0, 8.0, 8.0, 8.0, 8.0, 7.0], "bond_A": [2.198, 2.195, 2.2, 2.2, 2.2, 2.2, 2.195, 2.198], "bader_charge_e": [2.69, 2.72, 2.72, 2.72, 2.72, 2.72, 2.72, 2.69]}, "spacings_between_them_A": [2.884, 2.942, 2.931, 2.935, 2.931, 2.942, 2.884], "their_changes_from_the_crystal's_percent": [-1.7, 0.3, -0.1, 0.1, -0.1, 0.3, -1.7], "each_face's_anions_and_any_foreign_ones_inside": {"top": ["4 O on 3 cations at 2.22 Å, -1.35 e", "4 O on 4 cations at 2.19 Å, -1.35 e"], "bottom": ["4 O on 3 cations at 2.22 Å, -1.35 e", "4 O on 4 cations at 2.19 Å, -1.35 e"]}, "cell_A": [[7.184, 0.0, 0.0], [3.592, 6.221, 0.0], [0.0, 0.0, 36.0]], "fractional_positions": {"O": "0.1667 0.1667 0.8059; 0.6667 0.6667 0.8059; 0.1667 0.6667 0.8059; 0.6667 0.1667 0.8059; 0.3333 0.3333 0.7636; 0.8333 0.8333 0.7636; 0.8333 0.3333 0.7636; 0.3333 0.8333 0.7636; 0.5000 0.5000 0.7245; 0.0000 0.0000 0.7245; 0.5000 0.0000 0.7245; 0.0000 0.5000 0.7245; 0.6667 0.6667 0.6836; 0.1667 0.1667 0.6836; 0.1667 0.6667 0.6836; 0.6667 0.1667 0.6836; 0.8333 0.8333 0.6425; 0.3333 0.3333 0.6425; 0.8333 0.3333 0.6425; 0.3333 0.8333 0.6425; 0.0000 0.0000 0.6018; 0.5000 0.5000 0.6018; 0.5000 0.0000 0.6018; 0.0000 0.5000 0.6018; 0.1667 0.1667 0.5611; 0.6667 0.6667 0.5611; 0.1667 0.6667 0.5611; 0.6667 0.1667 0.5611; 0.3333 0.3333 0.5204; 0.8333 0.8333 0.5204; 0.8333 0.3333 0.5204; 0.3333 0.8333 0.5204; 0.5000 0.5000 0.4796; 0.0000 0.0000 0.4796; 0.5000 0.0000 0.4796; 0.0000 0.5000 0.4796; 0.6667 0.6667 0.4389; 0.1667 0.1667 0.4389; 0.1667 0.6667 0.4389; 0.6667 0.1667 0.4389; 0.8333 0.8333 0.3982; 0.3333 0.3333 0.3982; 0.8333 0.3333 0.3982; 0.3333 0.8333 0.3982; 0.0000 0.0000 0.3575; 0.5000 0.5000 0.3575; 0.5000 0.0000 0.3575; 0.0000 0.5000 0.3575; 0.1667 0.1667 0.3164; 0.6667 0.6667 0.3164; 0.1667 0.6667 0.3164; 0.6667 0.1667 0.3164; 0.3333 0.3333 0.2755; 0.8333 0.8333 0.2755; 0.8333 0.3333 0.2755; 0.3333 0.8333 0.2755; 0.5000 0.5000 0.2364; 0.0000 0.0000 0.2364; 0.5000 0.0000 0.2364; 0.0000 0.5000 0.2364; 0.1667 0.1667 0.1941; 0.6667 0.6667 0.1941; 0.1667 0.6667 0.1941; 0.6667 0.1667 0.1941", "Zr": "0.0000 0.0000 0.7840; 0.0000 0.5000 0.7840; 0.5000 0.0000 0.7840; 0.5000 0.5000 0.7840; 0.3333 0.3333 0.7039; 0.3333 0.8333 0.7039; 0.8333 0.3333 0.7039; 0.8333 0.8333 0.7039; 0.6667 0.6667 0.6222; 0.6667 0.1667 0.6222; 0.1667 0.6667 0.6222; 0.1667 0.1667 0.6222; 0.0000 0.0000 0.5408; 0.0000 0.5000 0.5408; 0.5000 0.0000 0.5408; 0.5000 0.5000 0.5408; 0.3333 0.3333 0.4592; 0.3333 0.8333 0.4592; 0.8333 0.3333 0.4592; 0.8333 0.8333 0.4592; 0.6667 0.6667 0.3778; 0.6667 0.1667 0.3778; 0.1667 0.6667 0.3778; 0.1667 0.1667 0.3778; 0.0000 0.0000 0.2961; 0.0000 0.5000 0.2961; 0.5000 0.0000 0.2961; 0.5000 0.5000 0.2961; 0.3333 0.3333 0.2160; 0.3333 0.8333 0.2160; 0.8333 0.3333 0.2160; 0.8333 0.8333 0.2160"}}, "run_times": ["a crystal's r²SCAN+rVV10 relaxation in VASP, with steps from PET-MAD, 2 runs (12 atoms): 330 to 446 s each on 8 vCPUs (Intel Xeon).", "a search of the faces with the learned potential PET-MAD, 2 runs (96 atoms): 570 to 899 s each on 16 vCPUs (AMD EPYC, Intel Xeon).", "a film's r²SCAN+rVV10 relaxation in VASP, with steps from PET-MAD, 5 runs (96 atoms): 919 to 2,181 s each on 32 vCPUs (AMD EPYC, Intel Xeon).", "a film's single points in VASP, in r²SCAN+rVV10, r²SCAN, PBEsol and the LDA, with Bader's charges by critic2 (96 atoms): 1,524 s on 32 vCPUs (AMD EPYC).", "a film's one-shot HSE06 single point in VASP, after one in r²SCAN+rVV10 (96 atoms): 1,825 s on 32 vCPUs (AMD EPYC).", "a crystal's single points in VASP, in r²SCAN+rVV10, r²SCAN, PBEsol and the LDA, with Bader's charges by critic2, 2 runs (12 atoms): 271 to 314 s each on 8 vCPUs (AMD EPYC).", "a crystal's one-shot HSE06 single point in VASP, after one in r²SCAN+rVV10, 3 runs (12 atoms): 185 to 311 s each on 8 vCPUs (AMD EPYC).", "a crystal's r²SCAN+rVV10 relaxation in VASP, with steps from PET-MAD, 10 runs (12 to 24 atoms): 274 to 1,537 s each on 16 vCPUs (AMD EPYC, Intel Xeon).", "a crystal's single points in VASP, in r²SCAN+rVV10, r²SCAN, PBEsol and the LDA, with Bader's charges by critic2 (12 atoms): 179 s on 16 vCPUs (AMD EPYC)."]}